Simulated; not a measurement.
{"formula": "Li2InAlTe4", "space_group": "I-4", "property": "effective masses", "method": {"name": "r²SCAN+rVV10 without spin–orbit coupling or phonons, as the bare bands' conductivity masses, averaged over each edge's carriers at 300 K", "program": "The DFT code and BoltzTraP2 26.3.1", "known_error": "In our tests against HSE06 with spin–orbit coupling, r²SCAN's mean masses were 8% off for the electrons of 12 semiconductors and 13% off for the holes of nine, which were mostly too light."}, "notes": ["A carrier's mass is the harmonic mean over directions.", "The distance to the next band is the least at one k-point, among the states within 0.1 eV of the edge.", "Spin–orbit coupling on its heavy atoms can change the masses markedly.", "Coordinates of k are in the reciprocal axes of the conventional cell.", "The remaining notes are on the crystal's structure and ground state.", "The gap in r²SCAN+rVV10 is typically 20 to 30% too narrow, by our tests.", "With spin–orbit coupling a gap in r²SCAN+rVV10 is usually too narrow, so it needn't be nearer the real one than the gap without."], "structure": {"cell": {"a": 6.399, "c": 12.169}, "sites": [["Li", "2a", 0, 0, 0], ["Li", "2c", 0, 0.5, 0.25], ["In", "2b", 0, 0, 0.5], ["Al", "2d", 0, 0.5, 0.75], ["Te", "8g", 0.2365, 0.2547, 0.8694]], "relaxed_in": "r²SCAN+rVV10", "starting_structure": "a calculated one, made by putting other elements into a structure from the Materials Project or the Crystallography Open Database and relaxing it with the learned potential PET-OMat"}, "values": {"electron_mass_mₑ": 0.57, "electron_masses_by_direction_mₑ": {"in the ab plane": 0.58, "along c": 0.56}, "electron_density_of_states_mass_mₑ": 0.53, "effective_density_of_conduction_states_at_300_K_per_cm3": 9.7e+18, "conduction_bottom_at": "zone-boundary point k = (0, 0, 1)", "distance_to_the_next_conduction_band_eV": 0.69, "hole_mass_mₑ": 0.81, "hole_masses_by_direction_mₑ": {"in the ab plane": 0.85, "along c": 0.73}, "hole_density_of_states_mass_mₑ": 1.1, "effective_density_of_valence_states_at_300_K_per_cm3": 2.7e+19, "valence_top_at": "Γ", "distance_to_the_next_valence_band_eV": 0.05}, "ground_state": {"method": "r²SCAN+rVV10", "program": "dft", "energy_above_hull_meV_per_atom": 0, "magnetic_order": "none"}, "run_times": {"this_property": ["r²SCAN+rVV10 single point with band energies (8 atoms, 36 k-points, bands at 34 k-points): 16 s on 4 vCPUs (Intel Xeon).", "r²SCAN+rVV10 single point with band energies, 5 runs (8 atoms, 36 k-points): from 9 s (bands at 260 k-points) to 16 s (bands at 264 k-points) on 16 vCPUs, summing to 60 s.", "BoltzTraP2, band interpolation and Boltzmann transport (8 atoms, 4 bands, 745 irreducible k-points): 15 s on 4 vCPUs (AMD EPYC).", "Together these used 18 vCPU-minutes."]}}